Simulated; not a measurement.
{"step": "the O vacancy + H₂ → 2 H on its cations, on a path that also includes another move of the atoms", "site": "a vacancy of O", "place": "2.1 Å into the amorphous Al₂O₃ from interface 1, amorphous Al₂O₃ under amorphous SiO₂", "stack": "amorphous Al₂O₃ on amorphous SiO₂", "model": "The clean cell has 235 atoms and is 11.0 × 11.0 Å in the plane. It repeats 11 Å of amorphous Al₂O₃ and 13 Å of amorphous SiO₂, with no vacuum. The periodic stack has 11 Å of amorphous Al₂O₃ and 13 Å of amorphous SiO₂, with two abrupt interfaces and no hydrogen. Both glasses were melted and quenched together, with walls to keep their cations from mixing, on the learned potential NEP89, and then annealed on the learned potential PET-MAD, while a restraint kept the layers from polarising along the normal. This one was chosen from 8 that r²SCAN relaxed, by their energies, gaps, built-in fields and odd coordinations. r²SCAN aged it by keeping whichever of 140 local disturbances lowered it, and relaxed its atoms and its period at a fixed area. It is one model of many possible local structures.", "method": "Plane-wave PAW DFT in our DFT code, with waves that fade out about a cutoff of 510 eV and end at 561, the one k-point (¼, ¼, ¼) and 0.01 eV of Gaussian smearing. A model of springs sketched routes for this step, with its possible partners and the sides from which they meet. PET-MAD and another learned potential followed those, and proposed 4 routes. The meta-GGA r²SCAN took a single point at each one's top, and relaxed the ends of the lowest 1, with all atoms free in a fixed lattice. It ran a climbing-image nudged elastic band of five inner images on 1 of them. The screened hybrid HSE06 then relaxed that route's ends and band again. The values in the double range-separated hybrid HISS are single points on HSE06's structures. The values in r²SCAN+rVV10 and the GGA RPBE are single points on r²SCAN's structures. The periodic images of each stage's fitted dipole are removed by this study's own model of layered dielectrics. Every functional's start, top and end were solved with a search for lower electronic states. This is one step at one site of one model, and another mechanism can be lower. The energies have no vibrations, tunnelling or temperature.", "known_errors": "Against 10 measured activation energies of H₂'s reaction with dangling bonds and of the H's loss, with zero-point terms, HSE06 was 0.35 eV off on average (16% of their size). That missed our marks, but beat predicting no change between like cases. The others' mean misses were: HISS 0.36 eV (17%), r²SCAN 0.39 eV (18%). At the Si and Ge of a channel, its barriers counted from H₂ in the gas were on average 0.33 eV too low (21%), and its energies to free an H atom 0.48 eV too high (18%). Some of the measured barriers count from H₂ dissolved in the oxide, which could move that first error by 0.1 eV (6%) either way. Those are all in Si, SiGe, SiC or SiO₂, and no other material's, passivant's or step's energy was checked. In 162 cases drawn at random, a wider search from another seed found a top over 0.1 eV lower in r²SCAN for 11, by up to 1.05 eV (65% of its barrier). In 124 cases, VASP's r²SCAN barrier on the same structures differed by 0.01 eV on average (0.9%). A site alone was relaxed once from the clean stack's structure, with no search for lower forms. ", "notes": ["In HSE06, HISS, r²SCAN, r²SCAN+rVV10 and RPBE the top is lower with more unpaired spins than the path had, and has that state's energy, without a relaxation of its own."], "conventions": "The reaction energy is the end's less the start's. Each is this route's own local minimum, with the reactants or the products side by side, and their lowest form can lie well under it. Atoms keep their numbers in the clean stack, but for added ones and the site's own H, which follow those, and z runs across the layers. Each near atom is given in one periodic image, so a bond may cross the cell's edge. An IAO charge is an atom's charge in our DFT code's intrinsic atomic orbitals.", "bonds_in_HSE06": {"broken": ["Al31–Al38", "H236–H237"], "formed": ["Al6–H236", "Al23–H236", "Al38–H237"]}, "reaction_energy_eV": {"HSE06": -1.61, "HISS": -1.76, "r²SCAN": -1.73, "r²SCAN+rVV10": -1.76, "RPBE": -1.34}, "paths": {"HSE06": {"note": "These energies are of the electronic state that the band followed. With the atoms unmoved, the search for lower states lowered the top by 0.78 eV. Only the start, top and end were searched.", "distance_along_it_angstrom": [0.0, 1.37, 3.0, 4.65, 5.76, 7.52, 9.4], "uncorrected_energy_eV": [0.0, 0.03, 2.09, 0.01, 0.16, -1.64, -1.61], "lengths_angstrom": {"Al6–H236": [2.68, 2.75, 2.4, 2.43, 2.43, 2.49, 1.77], "Al23–H236": [2.45, 2.77, 2.63, 2.66, 2.77, 1.72, 1.71], "Al23–H237": [2.54, 2.89, 3.25, 3.36, 3.56, 3.72, 2.82], "Al31–Al38": [2.59, 2.6, 3.37, 4.75, 4.75, 4.49, 4.38], "Al38–H236": [3.31, 2.92, 3.08, 2.19, 1.95, 1.7, 2.43], "Al38–H237": [2.75, 3.55, 3.43, 2.73, 2.43, 1.8, 1.61], "H236–H237": [0.74, 0.74, 0.76, 0.76, 0.8, 2.13, 2.21]}}, "r²SCAN": {"note": "These energies are of the electronic state that the band followed. With the atoms unmoved, the search for lower states lowered the top by 0.69 eV. Only the start, top and end were searched.", "distance_along_it_angstrom": [0.0, 1.23, 3.01, 4.52, 5.82, 7.28, 9.09], "uncorrected_energy_eV": [0.0, 0.01, 1.76, 0.02, 0.13, -1.75, -1.73], "lengths_angstrom": {"Al6–H236": [2.65, 2.77, 2.37, 2.41, 2.31, 2.4, 1.77], "Al23–H236": [2.52, 2.76, 2.63, 2.63, 2.67, 1.73, 1.71], "Al23–H237": [2.58, 2.84, 3.26, 3.32, 3.77, 3.72, 2.82], "Al31–Al38": [2.6, 2.61, 3.37, 4.66, 4.64, 4.47, 4.37], "Al38–H236": [3.33, 2.87, 3.08, 2.15, 1.78, 1.72, 2.44], "Al38–H237": [2.74, 3.5, 3.41, 2.7, 2.34, 1.8, 1.61], "H236–H237": [0.74, 0.74, 0.76, 0.77, 1.12, 2.14, 2.21]}}}, "hydrogen's_vibrations_in_r²SCAN": {"moving_atoms_with_all_others_held": ["H236", "H237"], "harmonic_modes_per_cm": {"start": [176, 375, 511, 547, 642, 4368], "top": [387, 443, 524, 654, 727, 3930], "end": [634, 778, 1085, 1419, 1536, 1765]}, "note": "The top's unstable mode needs atoms that are held here, so it isn't among these, and the top's zero-point term keeps a mode too many.", "zero_point_energy_to_add_eV": {"barrier": {"H": 0.003, "D": 0.002}, "reverse_barrier": {"H": -0.034, "D": -0.024}, "reaction_energy": {"H": 0.037, "D": 0.026}}}, "electrons_in_HSE06": {"gap of amorphous Al₂O₃, eV": 5.44, "start": {"iao_charges": {"H236": 0.01, "H237": 0.06, "Al38": 0.83, "Al23": 1.34, "Al6": 1.39}, "localised orbitals over the valence edge of amorphous Al₂O₃": [{"eV": 3.09, "spin": "both", "filling": 1.0, "largest_shares": {"Al38": 0.34, "Al31": 0.24, "O64": 0.06}}]}, "top": {"iao_charges": {"H236": 0.0, "H237": 0.03, "Al38": 1.03, "Al23": 1.09, "Al6": 1.17}, "hirshfeld_spins": {"Al38": -0.39, "Al23": 0.28, "Al6": 0.22, "O94": 0.12}, "localised orbitals over the valence edge of amorphous Al₂O₃": [{"eV": 3.54, "spin": "up", "filling": 1.0, "largest_shares": {"Al23": 0.25, "Al6": 0.17, "O94": 0.13, "H236": 0.12}}, {"eV": 4.11, "spin": "down", "filling": 1.0, "largest_shares": {"Al38": 0.41, "O64": 0.08, "Al31": 0.07, "O70": 0.07}}, {"eV": 5.75, "spin": "down", "filling": 0.0, "largest_shares": {"Al23": 0.16, "Al6": 0.1, "O94": 0.08, "H236": 0.07}}]}, "end": {"iao_charges": {"H236": -0.25, "H237": -0.26, "Al38": 1.12, "Al23": 1.22, "Al6": 1.27}, "localised orbitals over the valence edge of amorphous Al₂O₃": [{"eV": 0.79, "spin": "both", "filling": 1.0, "largest_shares": {"H237": 0.34, "H236": 0.22, "O70": 0.07, "O94": 0.07}}]}}, "ends_in_HSE06": {"start": [{"atom": "H236", "bonds_angstrom": {"H237": 0.744}}, {"atom": "H237", "bonds_angstrom": {"H236": 0.744}}, {"atom": "Al38", "bonds_angstrom": {"O128": 1.767, "O70": 1.784, "O96": 1.843, "Al31": 2.595}, "bond_angles_degrees": [93.4, 94.8, 94.9, 107.9, 128.3, 130.5]}, {"atom": "Al23", "bonds_angstrom": {"O94": 1.749, "O75": 1.769, "O218": 1.794, "O58": 1.795}, "bond_angles_degrees": [86.3, 101.7, 104.7, 115.4, 120.3, 123.1]}, {"atom": "Al6", "bonds_angstrom": {"O110": 1.698, "O206": 1.743, "O94": 1.787, "O86": 1.819}, "bond_angles_degrees": [82.2, 98.2, 100.4, 111.9, 123.9, 135.1]}], "end": [{"atom": "H236", "bonds_angstrom": {"Al23": 1.712, "Al6": 1.772}, "bond_angles_degrees": [101.9]}, {"atom": "H237", "bonds_angstrom": {"Al38": 1.606}}, {"atom": "Al38", "bonds_angstrom": {"H237": 1.606, "O128": 1.725, "O96": 1.758, "O70": 1.771}, "bond_angles_degrees": [95.6, 107.2, 109.7, 111.6, 114.4, 116.9]}, {"atom": "Al23", "bonds_angstrom": {"H236": 1.712, "O75": 1.788, "O94": 1.821, "O218": 1.857, "O58": 1.896}}, {"atom": "Al6", "bonds_angstrom": {"O110": 1.739, "H236": 1.772, "O206": 1.776, "O94": 1.828, "O86": 1.96}}]}, "near_atoms_in_HSE06_angstrom": {"start": {"H237": [-0.09, -1.53, 0.86], "H236": [-0.44, -1.04, 0.43], "O188": [1.51, 0.58, -1.5], "O189": [-1.39, 0.9, -1.45], "Al26": [-1.46, -0.71, -1.94], "Al49": [2.57, 0.66, 0.05], "O81": [0.02, -1.68, -2.11], "O110": [0.24, 0.39, 2.48], "O70": [2.34, -1.12, -0.15], "Al20": [1.73, -1.24, -1.78], "Al6": [-1.43, 0.14, 2.62], "O75": [-2.31, -1.76, -0.84], "Al23": [-2.51, -2.28, 0.84], "Si132": [1.64, -0.32, 2.85], "O94": [-2.66, -0.74, 1.67], "O128": [1.53, -1.86, 2.51], "Al38": [2.52, -2.36, 1.13], "O208": [2.87, 0.33, 1.91], "O96": [1.25, -3.49, 0.43], "O86": [-1.98, 1.82, 3.04], "O218": [-1.55, -3.65, 1.48], "O206": [-2.18, -0.71, 3.94], "Al33": [-3.24, -3.21, -1.33], "Al13": [0.07, -4.45, 1.28], "O58": [-4.06, -3.01, 0.31], "Al39": [-3.92, -0.96, 3.01], "Si164": [-1.48, 2.34, 4.59], "O104": [-1.03, 1.01, 5.4], "Si133": [-1.81, -0.43, 5.49], "O57": [2.55, -4.45, 3.04], "O60": [3.64, -4.92, 0.29], "Al31": [5.11, -2.4, 0.93]}, "top, those over 0.1 Å from the start": {"H237": [0.0, 0.0, 0.0], "H236": [-0.22, -0.55, 0.48], "O188": [1.58, 0.47, -1.44], "O189": [-1.34, 0.96, -1.68], "Al49": [2.61, 0.59, 0.11], "O110": [0.23, 0.54, 2.69], "O70": [2.45, -1.26, -0.09], "Al20": [1.81, -1.34, -1.76], "Al6": [-1.42, -0.01, 2.49], "O75": [-2.17, -1.72, -0.8], "Al23": [-2.26, -2.14, 0.95], "Si132": [1.57, -0.28, 2.94], "O94": [-2.91, -0.55, 1.56], "O128": [1.35, -1.82, 2.55], "Al38": [2.11, -2.44, 1.16], "O96": [1.03, -3.57, 0.35], "O86": [-2.05, 1.75, 3.0], "O218": [-1.67, -3.85, 1.38], "O206": [-2.3, -0.72, 3.87], "Al33": [-3.11, -3.15, -1.25], "Al13": [-0.09, -4.62, 1.2], "O58": [-3.91, -2.92, 0.37], "Al39": [-3.99, -0.91, 2.96], "Si164": [-1.54, 2.28, 4.51], "O104": [-1.12, 0.98, 5.38], "Si133": [-1.92, -0.45, 5.41], "O57": [2.41, -4.39, 2.94], "O60": [3.57, -4.84, 0.26], "Al31": [5.47, -2.37, 0.84]}, "end, those over 0.1 Å from the start": {"H237": [0.07, -0.78, 0.31], "H236": [-0.98, -1.73, 2.0], "O188": [1.61, 0.51, -1.51], "O189": [-1.35, 0.93, -1.54], "Al26": [-1.32, -0.72, -1.87], "O81": [0.14, -1.69, -2.19], "O110": [0.22, 0.43, 2.7], "O70": [2.48, -1.28, -0.16], "Al20": [1.85, -1.28, -1.85], "Al6": [-1.43, -0.09, 2.48], "O75": [-2.09, -1.8, -0.74], "Al23": [-2.29, -2.17, 0.99], "O94": [-2.92, -0.55, 1.53], "Al38": [1.12, -1.91, 0.78], "O96": [0.81, -3.55, 0.24], "O86": [-2.06, 1.71, 2.96], "O218": [-1.74, -3.91, 1.37], "O206": [-2.36, -0.71, 3.86], "Al33": [-3.08, -3.17, -1.23], "Al13": [-0.14, -4.67, 1.2], "O58": [-3.92, -2.91, 0.37], "Al39": [-4.02, -0.85, 2.92], "Si164": [-1.57, 2.26, 4.47], "O104": [-1.15, 0.98, 5.37], "Si133": [-1.96, -0.45, 5.4], "O57": [2.38, -4.46, 2.98], "O60": [3.54, -4.75, 0.24], "Al31": [5.48, -2.33, 0.82]}}, "run_times": ["r²SCAN relaxation in our DFT code (235 atoms): 40 s on 16 vCPUs (AMD EPYC).", "r²SCAN single point with a search for lower states in our DFT code, 6 runs (234 to 236 atoms): 67 to 493 s each on 16 vCPUs (AMD EPYC, Intel Xeon).", "sketches of the reaction's routes from a model of springs: 5 s on 2 vCPUs (AMD EPYC).", "searches for saddles and their ends with a learned potential, and not DFT (236 atoms): 82 s on one shared H100.", "r²SCAN single point in our DFT code, 4 runs (236 atoms): 45 to 95 s each on 16 vCPUs (Intel Xeon).", "r²SCAN relaxation of a reaction's end in our DFT code, 5 runs (234 to 236 atoms): 59 to 198 s each on 16 vCPUs (AMD EPYC, AMD EPYC 9755, Intel Xeon).", "search of the reaction's routes with the learned potential PET-MAD (236 atoms): 1,017 s on 16 vCPUs (AMD EPYC).", "r²SCAN elastic band in our DFT code (236 atoms): 1,150 s on 16 vCPUs (AMD EPYC).", "HSE06 relaxation in our DFT code (235 atoms): 16 s on one H200.", "HSE06 single point with a search for lower states in our DFT code (235 atoms): 25 s on one H200.", "HSE06 relaxation of a reaction's end in our DFT code, 3 runs (234 to 236 atoms): 270 to 428 s each on 16 vCPUs (AMD EPYC, Intel Xeon, Intel Xeon Platinum 8259CL).", "HSE06 elastic band in our DFT code (236 atoms): 5,148 s on 16 vCPUs (Intel Xeon).", "HSE06 single point with a search for lower states in our DFT code, 4 runs (236 atoms): 1,212 to 2,812 s each on 16 vCPUs (AMD EPYC, Intel Xeon).", "HSE06 single point with a search for lower states in our DFT code (234 atoms): 25 s on one H100.", "HISS single point with a search for lower states in our DFT code, 4 runs (236 atoms): 843 to 2,628 s each on 16 vCPUs (AMD EPYC, Intel Xeon).", "HISS single point with a search for lower states in our DFT code (235 atoms): 36 s on one H200.", "HISS single point with a search for lower states in our DFT code (234 atoms): 37 s on one H100.", "RPBE single point with a search for lower states in our DFT code, 6 runs (234 to 236 atoms): 59 to 549 s each on 16 vCPUs (AMD EPYC, Intel Xeon).", "r²SCAN+rVV10 single point with a search for lower states in our DFT code, 6 runs (234 to 236 atoms): 68 to 1,972 s each on 16 vCPUs (AMD EPYC, Intel Xeon).", "r²SCAN displacements of hydrogen in our DFT code, 3 runs (236 atoms): 241 to 331 s each on 16 vCPUs (AMD EPYC, Intel Xeon)."]}